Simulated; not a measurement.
{"formula": "Ta2V3Co", "space_group": "R-3m", "property": "magnetocrystalline anisotropy and orbital moments", "method": {"name": "r²SCAN with spin–orbit coupling, in the projected form, by second variation, summed by tetrahedra", "program": "dft", "known_error": "On 20 ferromagnetic metals in our tests, given their measured structures and orders, it had the measured easy direction for 16 and the anisotropy constant within a factor of two for 10, but another order can reverse its sign. r²SCAN has no unique form for spins that can tilt. On 60 random magnets with small cells, in the DFT code but with smearing, older PAW data and coarser k-meshes, the spin–orbit part in its multicollinear form, which we trust less, differed from the projected form's by a median of 21%, and had the other sign for 6. In the projected form, second variation came within 10% of self-consistent runs for 56 of the 58 of those that had both."}, "notes": ["The anisotropy field is 2K/M, the magnetic hardness is √(K/μ₀M²), and the bound on the energy product is for a coercivity as large as that field.", "With so heavy an element, second variation can be a third off a self-consistent result.", "The anisotropy is for 0 K, and includes the dipolar energy. We haven't tested the orbital moments against measurements.", "The remaining notes are on the crystal's structure and ground state.", "r²SCAN puts the magnetic metals Cr, Fe and Co too low in energy beside many of their compounds, so one that has been made can seem unstable, most of all where that element is among its competing phases.", "r²SCAN can give a metal moments that are too large, or that the real one lacks, and can choose the wrong order."], "values": {"anisotropy_constant_MJ_per_m3": 2.46, "anisotropy_energy_meV_per_magnetic_atom": 1.3, "easy_axis": "c", "direction_is_clear_of_the_k_point_error": true, "anisotropy_field_T": 29, "magnetic_hardness_parameter": 8.26, "bound_on_the_energy_product_kJ_per_m3": 9, "spin_magnetisation_T": 0.21, "orbital_moments_μB": {"spins along c": {"Ta": -0.011, "V": -0.006, "Co": 0.116}, "spins along a": {"Ta": -0.014, "V": -0.003, "Co": 0.038}}}, "structure": {"cell": {"a": 4.956, "c": 12.165}, "sites": [["Ta", "6c", 0, 0, 0.3728], ["V", "9d", 0.5, 0, 0.5], ["Co", "3a", 0, 0, 0]], "relaxed_in": "r²SCAN", "starting_structure": "a calculated one from the Alexandria database"}, "ground_state": {"method": "r²SCAN", "program": "dft", "energy_above_hull_meV_per_atom": 20, "magnetic_order": "ferromagnetic"}, "notes_on_the_results": {"notes": ["Spin–orbit coupling is added to the collinear state by second variation. In r²SCAN the spin moments within atomic spheres are Ta 0.03, V 0.14, Co 1.14 μB.", "The easy axis is c. Spins at right angles to it, along a, cost 1.32 meV per magnetic atom more, so K = 2.46 MJ/m³, to within about 0.07 from the k-points and how they are summed.", "In meV per magnetic atom, the energy along a less that along c is made of +1.31 from spin–orbit coupling in second variation with smearing, +0.01 from removing the smearing and +0.00 from the dipolar fields between the atoms (without a sample's shape). Half the change in each element's spin–orbit energy is Ta +1.34, V −0.09, Co −0.05. That splits what two elements cause together equally between them, and would add up to the first part if second order were exact.", "Orbital moments are means over a site's atoms, projected on orthogonalised (Löwdin) atomic orbitals, in second variation, and positive where parallel to the atom's spin.", "The dipolar part is summed over the spin density of the run without spin–orbit coupling. It leaves out each atom's field on itself, taking an atom to be all the points that lie nearest to it.", "In its projected form, r²SCAN sees the spin density only along the direction that is being tested, so a tilt of the spins away from that direction has no exchange field.", "The finest k-mesh has 3,456 points. The directions' energies are summed on it by tetrahedra, which have no smearing but converge more slowly with the k-mesh. The density, the spin and orbital moments and the elements' shares have a Gaussian smearing of 0.1 eV. The PAW data and the cutoff, of 561 eV, are the defaults of the DFT code.", "The remaining notes are on the crystal's structure and ground state.", "Another structure of this formula, one from our own calculations in space group P6_3/mmc, lies 9 meV per atom below the crystal."]}, "run_times": {"this_property": ["r²SCAN single point (6 atoms, 432 k-points, spin-polarised): 35 s on 4 vCPUs (Intel Xeon).", "NumPy and SciPy, dipolar sum over the spin density: 5 s on 4 vCPUs (Intel Xeon).", "r²SCAN single point with force-theorem magnetic anisotropy, continued from the converged state (6 atoms, 432 k-points, 3,456-point k-mesh for the non-self-consistent bands, spin-polarised): 4.7 min on 4 vCPUs (Intel Xeon).", "Together these used 21 vCPU-minutes."]}}